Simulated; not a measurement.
{"material": "amorphous Si₇₇Ca₂₃ oxynitride with 77% N", "family": "silicate glasses and oxynitrides", "design": {"base": "Si", "second": "Ca", "second_percent": 23, "third": null, "third_percent": 0, "fourth": null, "fourth_percent": 0, "nitrogen": 77}, "nominal_atomic_percent": {"Ca": 10.1, "N": 43.2, "O": 12.9, "Si": 33.8}, "method": "One cell of this glass, which learned potentials quenched from the melt and DFT then relaxed. One cell's values scatter about the glass's. Springs kept the hot anions from pairing. So fast a quench leaves more disorder than a real glass has, and the composition may really crystallise or unmix. VASP then calculated the cells in r²SCAN+rVV10 at one k-point, without spin. A cell counts as relaxed if no force is over 0.15 eV/Å. A learned potential proposes how the ions follow a strain or a field, and directions in which it slides are pinned. That can leave one cell's modulus a fifth too high. The moduli are Voigt's averages, an upper bound. Neighbours are counted within 1.32 times the cation's usual distance to its three nearest anions, and their means are over the cations. The mean bond length averages each kind of bond's median. The formation energy is from the elements' crystals and molecules, whose runs had their own cutoff and k-meshes, with no correction. The electrons' responses are plain r²SCAN's. The spectrum is of independent electrons on a finer mesh, with the empty bands raised by HSE06's shift. Tauc's line is fitted where α is 30,000 to 200,000 per cm, and no gap is given where it ends well below the cells' lowest transitions. The index is at 633 nm, from ε∞ in a finite field, with that spectrum's dispersion.", "check_against_measurements": {"summary": "Against measurements on dense films and bulk glasses of oxides and oxynitrides, this method's mean error, and its root-mean-square error in a change, were: density 1% low and 5% (45 cases); Young's modulus 18% low and 21% (29 cases); index 1% high and 3% (34 cases); dielectric constant κ 3% low and 37% (76 cases); Tauc gap 13% low and 23% (31 cases, and 1 with no value). Over amorphous materials of all sorts, they were 1% high and 2% for 50 bond lengths, and 1% high and 13% for 53 coordination numbers. No formation energy or thermal conductivity was compared.", "properties": {"density": {"bar": "met", "least_change_taken_as_resolved": "12%"}, "Young's modulus": {"bar": "missed, with an error in a change of 21% (23% among films), against a bar of 11% and 64% for predicting no change", "least_change_taken_as_resolved": "26%"}, "refractive index": {"bar": "missed, with an error in a change of 4.1% among films, against a bar of 3.5% and 19% for predicting no change", "least_change_taken_as_resolved": "7%"}, "dielectric constant κ": {"bar": "missed, with an error in a change of 37% (45% among films), against a bar of 15% and 90% for predicting no change", "least_change_taken_as_resolved": "45%"}, "Tauc gap": {"bar": "missed, with an error in a change of 23%, against a bar of 9% and 39% for predicting no change", "least_change_taken_as_resolved": "26%"}, "mean bond length": {"bar": "missed, with an error in a change of 2.7% among films, against a bar of 2% and 22% for predicting no change", "least_change_taken_as_resolved": "4%"}, "mean coordination number": {"bar": "missed, with an error in a change of 13% (15% among films), against a bar of 10% and 69% for predicting no change", "least_change_taken_as_resolved": "17%"}}}, "atoms_in_the_cell": {"Ca": 10, "N": 42, "O": 13, "Si": 33}, "density_g_per_cm3": 2.928, "youngs_modulus_gpa": 168.982, "mean_coordination": 4.512, "mean_bond_length_angstrom": 1.962, "formation_energy_ev_per_atom": -1.637, "static_dielectric_constant": 10.081, "refractive_index": 1.929, "tauc_gap_ev": 4.791, "bulk_modulus_gpa": 117.139, "shear_modulus_gpa": 67.079, "electronic_dielectric_constant": 3.619, "hse06_gap_between_levels_at_gamma_ev": 4.398, "failures": [], "structure_from_the_learned_potential": {"cubic_cell_side_angstrom": 10.645, "positions_angstrom": {"Ca": [[5.586, 1.005, 9.615], [6.829, 4.721, 7.44], [2.26, 4.819, 3.02], [9.481, 7.428, 7.551], [5.112, 1.055, 6.496], [0.689, 2.489, 5.841], [9.945, 0.859, 2.718], [6.757, 9.746, 4.485], [7.614, 9.106, 10.568], [1.963, 9.967, 7.532]], "N": [[9.467, 6.05, 5.057], [6.436, 2.975, 5.643], [3.298, 2.286, 2.162], [4.395, 7.907, 4.547], [0.602, 4.293, 4.469], [6.441, 9.184, 2.145], [1.512, 0.32, 0.986], [8.878, 8.788, 4.935], [4.937, 7.06, 0.936], [10.338, 1.411, 9.901], [0.566, 2.866, 1.77], [4.997, 9.72, 10.576], [4.667, 4.157, 0.565], [0.28, 4.022, 8.932], [2.488, 9.45, 5.096], [5.028, 7.653, 8.717], [2.328, 2.446, 10.15], [0.539, 6.691, 9.244], [1.822, 6.686, 4.513], [7.808, 1.282, 3.674], [9.362, 7.283, 2.459], [9.5, 4.88, 0.457], [4.646, 0.412, 4.268], [0.746, 9.491, 3.04], [5.745, 1.248, 1.365], [5.96, 3.259, 2.832], [1.265, 8.095, 1.103], [3.039, 5.362, 8.75], [4.523, 2.909, 8.516], [10.573, 0.396, 5.152], [3.617, 9.659, 2.353], [7.179, 6.237, 1.154], [1.665, 1.882, 7.762], [2.724, 7.677, 7.048], [6.925, 7.074, 3.741], [7.531, 8.779, 8.235], [7.831, 0.552, 9.343], [6.28, 6.816, 6.473], [8.929, 4.436, 2.799], [8.435, 2.235, 1.132], [0.726, 9.422, 9.394], [7.959, 0.586, 6.296]], "O": [[5.601, 9.528, 6.601], [5.072, 5.237, 4.566], [9.692, 9.866, 7.373], [1.986, 1.161, 4.081], [0.833, 5.53, 6.889], [5.704, 5.239, 9.41], [8.396, 3.225, 9.241], [8.602, 5.629, 8.487], [3.895, 2.976, 4.621], [2.933, 7.846, 9.795], [9.735, 9.724, 0.962], [9.056, 3.126, 5.303], [3.789, 0.464, 8.318]], "Si": [[3.131, 1.921, 8.633], [6.107, 8.222, 7.452], [1.23, 10.336, 4.429], [2.021, 9.537, 1.801], [8.141, 10.33, 7.907], [0.868, 2.455, 9.155], [7.776, 2.011, 5.23], [1.255, 5.396, 8.489], [10.471, 8.484, 1.976], [9.33, 10.155, 5.771], [9.561, 4.427, 4.367], [5.73, 5.597, 0.4], [6.299, 7.488, 2.113], [1.897, 2.021, 1.122], [8.675, 1.821, 10.05], [1.236, 7.954, 10.019], [5.161, 10.16, 1.538], [3.531, 1.602, 3.761], [5.456, 3.644, 4.451], [9.368, 4.599, 9.419], [3.907, 9.515, 4.085], [3.496, 7.011, 8.31], [2.798, 7.721, 5.391], [4.549, 8.171, 10.275], [7.095, 1.979, 2.322], [5.681, 6.762, 4.924], [8.664, 7.33, 4.158], [9.689, 3.509, 1.51], [8.745, 5.792, 1.693], [4.273, 4.295, 9.419], [0.263, 10.53, 10.502], [4.831, 2.804, 1.61], [0.663, 5.79, 5.288]]}}, "structure_relaxed_by_dft": {"cubic_cell_side_angstrom": 10.64, "positions_angstrom": {"Ca": [[5.584, 1.001, 9.623], [6.818, 4.713, 7.43], [2.305, 4.752, 3.081], [9.478, 7.406, 7.532], [5.12, 1.053, 6.515], [0.673, 2.491, 5.853], [9.935, 0.85, 2.696], [6.751, 9.746, 4.487], [7.624, 9.079, 10.561], [1.978, 9.961, 7.536]], "N": [[9.466, 6.058, 5.05], [6.421, 2.973, 5.642], [3.295, 2.28, 2.158], [4.401, 7.919, 4.548], [0.598, 4.284, 4.48], [6.44, 9.188, 2.148], [1.514, 0.326, 0.978], [8.878, 8.793, 4.927], [4.927, 7.061, 0.945], [10.33, 1.405, 9.882], [0.566, 2.869, 1.776], [4.98, 9.716, 10.575], [4.669, 4.155, 0.561], [0.269, 4.012, 8.894], [2.478, 9.447, 5.1], [5.026, 7.655, 8.717], [2.321, 2.459, 10.138], [0.531, 6.67, 9.261], [1.843, 6.671, 4.509], [7.807, 1.282, 3.674], [9.351, 7.281, 2.446], [9.474, 4.869, 0.442], [4.641, 0.423, 4.292], [0.74, 9.498, 3.042], [5.745, 1.246, 1.373], [5.955, 3.264, 2.835], [1.268, 8.102, 1.104], [3.037, 5.353, 8.737], [4.529, 2.902, 8.502], [10.557, 0.419, 5.138], [3.615, 9.683, 2.362], [7.171, 6.236, 1.156], [1.673, 1.856, 7.755], [2.724, 7.678, 7.045], [6.924, 7.084, 3.744], [7.55, 8.755, 8.238], [7.821, 0.541, 9.342], [6.281, 6.811, 6.474], [8.932, 4.438, 2.797], [8.431, 2.223, 1.131], [0.736, 9.409, 9.384], [7.954, 0.587, 6.294]], "O": [[5.624, 9.527, 6.616], [5.066, 5.248, 4.565], [9.694, 9.859, 7.36], [1.988, 1.168, 4.094], [0.83, 5.555, 6.885], [5.708, 5.241, 9.401], [8.388, 3.214, 9.23], [8.594, 5.614, 8.448], [3.88, 3.0, 4.603], [2.924, 7.831, 9.781], [9.73, 9.72, 0.948], [9.041, 3.129, 5.314], [3.793, 0.452, 8.331]], "Si": [[3.132, 1.916, 8.633], [6.119, 8.209, 7.463], [1.222, 10.339, 4.433], [2.022, 9.546, 1.805], [8.136, 10.317, 7.905], [0.861, 2.449, 9.135], [7.766, 2.012, 5.229], [1.252, 5.39, 8.482], [10.473, 8.478, 1.981], [9.323, 10.164, 5.762], [9.554, 4.43, 4.372], [5.724, 5.601, 0.398], [6.294, 7.491, 2.117], [1.892, 2.027, 1.115], [8.667, 1.812, 10.045], [1.232, 7.943, 10.02], [5.162, 10.159, 1.537], [3.532, 1.606, 3.76], [5.45, 3.654, 4.45], [9.36, 4.592, 9.396], [3.9, 9.525, 4.091], [3.501, 7.003, 8.301], [2.803, 7.72, 5.388], [4.538, 8.167, 10.273], [7.093, 1.983, 2.322], [5.68, 6.772, 4.925], [8.657, 7.333, 4.151], [9.685, 3.508, 1.508], [8.739, 5.785, 1.685], [4.27, 4.287, 9.411], [0.269, 10.526, 10.484], [4.828, 2.805, 1.61], [0.667, 5.79, 5.278]]}}, "run_times": ["melt and quench on the learned potential PET-MAD-S 1.6 (with VASP's single points, to correct its pressure), 6 runs (98 to 100 atoms): 5,910 to 9,166 s each on 4 vCPUs (AMD EPYC).", "r²SCAN+rVV10 relaxation in VASP, 6 runs (98 to 100 atoms): 318 to 1,399 s each on 16 vCPUs (AMD EPYC).", "r²SCAN response to a field in VASP, 4 runs (98 to 100 atoms): 825 to 1,577 s each on 16 vCPUs (AMD EPYC, Intel Xeon).", "r²SCAN+rVV10 force constants in VASP, 4 runs (98 to 100 atoms): 521 to 754 s each on 16 vCPUs (AMD EPYC, Intel Xeon).", "r²SCAN+rVV10 elastic constants in VASP, 6 runs (98 to 100 atoms): 565 to 1,068 s each on 16 vCPUs (AMD EPYC, Intel Xeon).", "HSE06 levels in VASP, 4 runs (98 to 100 atoms): 97 to 161 s each on 16 vCPUs (AMD EPYC, Intel Xeon).", "r²SCAN optical spectrum in VASP, 4 runs (98 to 100 atoms): 511 to 662 s each on 16 vCPUs (AMD EPYC, Intel Xeon)."]}